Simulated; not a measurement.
{"formula": "RbUOBr4", "space_group": "C2/m", "property": "orbital make-up of the electronic states", "method": {"name": "r²SCAN+rVV10, with Löwdin's projections of the states", "program": "our DFT code", "known_error": "In our tests on 61 crystals, our DFT code and VASP agreed within 0.05 eV on a centre and 1 point on a share nine times in ten, but another choice of orbitals often changes a share by 10 to 60% of itself, and typically moves a centre by 0.1 eV, or by 0.3 for an early metal's d and 0.7 for a metal's p."}, "notes": ["Our DFT code projects the states on free atoms' orbitals, made orthogonal by Löwdin's method, and our own script averages over energy, so counts and shares are approximate.", "A shell's centre is the mean energy of the middle 80% of its filled states, over all its element's atoms, and its marks are the means around their 10% and 90% points. Its count includes its share of the bonds, so a formally empty shell has one too.", "What a shell has below the lowest energy that is counted, as in the 2s bands of N, O and F, is left out, so its count can be short.", "Energies are from the valence-band top, and states are counted down to −12 eV, or −17 for Rb 4p. A shell may have gaps between its marks, so its centre is a mean and needn't be a level. Weight in a distant band can pull a mark far out, and the centre too.", "In reality the 5f states of U are much changed by spin–orbit coupling and by correlation, which are left out, so their figures are only a rough guide.", "The shares of the highest filled and the lowest empty state are means over any states that are degenerate with them. Those within 0.3 eV can differ, since a flatter band nearby can outweigh that state.", "The rest of the states lies in shells that aren't named, such as most elements' outer s, or in no orbital, as between the atoms. Most metals' empty p shells aren't projected on, so their neighbours' counts and shares take in part of that weight.", "The d shell of U is wide enough to take in part of the neighbours' states, so its weight in the filled states can be too high.", "These states are calculated without spin–orbit coupling, which would split Br 4p and Rb 4p.", "The remaining notes are on the crystal's structure and ground state.", "A partly filled 5f shell has several states in r²SCAN, and a calculation can end in one that is up to 0.1 eV per atom above the lowest, with another gap and another ranking of the magnetic orders.", "The ground state's moments on uranium are the spins alone, without the orbital moments that spin–orbit coupling brings. The real moments on uranium, and their order, may be quite different, or they may vanish.", "r²SCAN puts the filled 5f levels of uranium too high and the empty ones too low, so the real gap may be much wider than r²SCAN's, as it was by 1.5 to 2 eV in our tests of three dioxides.", "With spin–orbit coupling a gap in r²SCAN+rVV10 is usually too narrow, so it needn't be nearer the real one than the gap without.", "r²SCAN+rVV10 can choose the wrong magnetic order, or give one to a crystal that really has none."], "structure": {"cell": {"a": 13.442, "b": 4.124, "c": 8.132, "beta": 108.06}, "sites": [["Rb", "2a", 0, 0, 0], ["U", "2d", 0, 0.5, 0.5], ["O", "2c", 0, 0, 0.5], ["Br", "4i", 0.3499, 0, 0.1824], ["Br", "4i", 0.3541, 0, 0.6699]], "relaxed_in": "r²SCAN+rVV10", "starting_structure": "a guess, made by putting other elements into another crystal's structure, and relaxing or resizing it with learned potentials"}, "values": {"filled_shells": {"Rb 4p": {"electrons_per_atom": 6.0, "centre_eV": -9.71, "lower_mark_eV": -9.8, "upper_mark_eV": -9.7}, "U 6d": {"electrons_per_atom": 1.8, "centre_eV": -3.19, "lower_mark_eV": -4.6, "upper_mark_eV": -1.5}, "U 5f": {"electrons_per_atom": 2.7, "centre_eV": -1.33, "lower_mark_eV": -3.6, "upper_mark_eV": 0.0}, "O 2p": {"electrons_per_atom": 4.4, "centre_eV": -3.75, "lower_mark_eV": -5.0, "upper_mark_eV": -2.3}, "Br 4p": {"electrons_per_atom": 5.3, "centre_eV": -1.71, "lower_mark_eV": -2.9, "upper_mark_eV": -0.9}}, "shares_within_0.3_eV_of_the_valence_band_top_percent": {"U 5f": 99}, "shares_within_0.3_eV_of_the_conduction_band_bottom_percent": {"U 5f": 84, "Br 4p": 14, "the rest": 1}, "shares_of_the_highest_filled_state_percent": {"U 5f": 99, "Br 4p": 1}, "shares_of_the_lowest_empty_state_percent": {"U 5f": 83, "Br 4p": 15, "the rest": 2}}, "ground_state": {"method": "r²SCAN+rVV10", "program": "our DFT code", "energy_above_hull_meV_per_atom": 0, "magnetic_order": "antiferromagnetic"}, "notes_on_the_results": {"notes": ["The highest energy at which Rb 4p holds most of the states is −9.61 eV, and the next band begins 3.65 eV above that."]}, "run_times": {"this_property": ["Our DFT code, r²SCAN+rVV10 single point with density of states (14 atoms, 80 k-points, 560-point k-mesh for the density of states, spin-polarised): 2.4 min on 16 vCPUs (Intel Xeon)."]}}